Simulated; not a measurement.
{"molecule": "Mo(dmae)", "what": "How (2-dimethylaminoethoxo)molybdenum ionises, takes up an electron and breaks into ions, in the gas", "formula": "C4H10MoNO", "ligands": {"dmae": "2-dimethylaminoethoxo"}, "about": "Each species is calculated as one molecule in vacuum, in its lowest form found. Molecules are chosen to fill series, and some have never been made.", "series": ["The ions of M(dmae), in the gas", "The ions of MoX, in the gas", "Ions by the loss of dmae from M(dmae), in the gas", "Ions by the loss of X from MoX, in the gas"], "method": {"program": "PySCF 2.15.1, with density fitting. Our own code converges most of its orbitals, by direct minimisation, moves the atoms, and does some of its sums in a faster order.", "structures": "Relaxed in ωB97X-D3(BJ) and def2-TZVP (def2-SVP on C and H past 12 atoms), with core potentials beyond Kr, and with diffuse s and p functions for an anion. Differences of its forces gave the harmonic vibrations. Hirshfeld's charges and spins rest on spherical, spin-restricted Hartree–Fock atoms in their ground configurations, with fractional fillings.", "search": "A neutral's shapes, conformers and spins were searched with the learned potential OrbMol-v2, and then with DFT. Each ion was relaxed in its likely spins, first in def2-SVP, from the neutral's structure, from forms that the potential proposed and, with up to 8 atoms, from stretched and bent ones. It's the lowest form that any start reached, even if its bonds changed. Other isomers weren't searched for, and may lie lower. dmae⁺ was also given a start with a hydrogen moved on to its N. For dmae⁺, a low form with other bonds that the search had passed over was then tried in ωB97M-V. Whatever its spin, such a further form is given only if, with the shared terms, it's over 0.05 eV below the first in ωB97M-V, and below it in another functional too.", "energies": "Differences of single points on those structures, with all electrons and scalar relativity (X2C), in x2c-TZVPPall with diffuse s, p and d functions (on H, x2c-TZVPall with a diffuse s). Each electronic state is the lowest found in ωB97X-D3(BJ), and the other methods start from it. Open shells are unrestricted, and so is a singlet where that was found to lower it. The main method is ωB97M-V, whose VV10 term is added after convergence, and B2GP-PLYP is a double hybrid. Each species has the spin that is lowest in ωB97M-V, unless all three other functionals put another lower. PBE0, and r²SCAN more so, tend to spread a hole or an extra electron too widely, which makes such ions too stable. An anion counts only if it holds its electron, in ωB97M-V and at its own structure, since the energy of one that doesn't depends on the basis.", "CCSD(T)": "On BHandHLYP's determinant of the same state, in x2c-QZVPPall with diffuse s to f functions (on H, x2c-TZVPPall with diffuse s and p). The empty orbitals are cut to the natural ones with fillings over about 10⁻⁴, and MP2 adds the rest. The valence is correlated, with the outer core of groups 1 to 12 and the filled d shell of groups 13 and 14. It isn't extrapolated to a complete basis.", "shared_terms": "Every method's value includes the same spin–orbit shift, from two-component X2C with Boettger's screening, in a split-valence basis, with 30% exact and 70% non-collinear Slater exchange, whose spin part is scaled where a transition metal's spin would otherwise change. In tests that scaling itself lowered a state by up to 0.14 eV (2% of an ionisation energy), and which states had it isn't recorded. The shift can also miss much of a degenerate level's lowering, which matters most in small radicals of heavy metals. Adiabatic values and thresholds are for 0 K, with the same unscaled zero-point energies. Vertical ones have none. An affinity is positive where the anion lies below the neutral.", "neutrals_whose_search_was_refined_in_PBE0-D3(BJ)_in_dft": ["dmae"]}, "checks_against_measurements": ["On 24 measured vertical ionisation energies of transition metals' compounds (d⁰ and d¹⁰ halides and oxides, metallocenes and two carbonyls), ωB97M-V is off by a mean of 0.22 eV (2.3%), which passes the limit of 5% that was set beforehand, as do its trends. It had no case like this one, so this counts as unchecked.", "On 23 measured adiabatic ionisation energies of transition metals' compounds (small oxides, carbonyls, Cp compounds and three monofluorides), ωB97M-V is off by a mean of 0.22 eV (2.9%), which passes the limit of 5% that was set beforehand, as do its trends. It had no case like this one, so this counts as unchecked.", "On 36 measured adiabatic electron affinities of transition metals' compounds (mostly oxides and carbonyls, with only two halides), ωB97M-V is off by a mean of 0.20 eV (9.8%), which passes the limit of 12% that was set beforehand, as do its trends. It had no case like this one, so this counts as unchecked.", "On 14 measured vertical detachment energies (two thirds of them of metal halides' closed-shell anions), ωB97M-V is off by a mean of 0.13 eV (2.7%), but that is too few to judge. It gave no value for 1 more. Its mean signed error is -2.0%, and its largest is 0.22 eV. Its differences between related molecules are 17% off, and 5 of the 5 that are clearly not zero have the right sign. The other methods' mean errors are PBE0-D3(BJ) 11.1% on 14, r²SCAN-D4 15.0% on 14, B2GP-PLYP-D3(BJ) 5.4% on 14, CCSD(T) 1.2% on 14.", "On 16 measured thresholds of dissociative ionisation (of halomethanes, three hydrides and three carbonyls), ωB97M-V is off by a mean of 0.25 eV (2.1%), which passes the limit of 3% that was set beforehand, as do its trends. It had no case like this one, so this counts as unchecked.", "Vertical affinities and the other thresholds have no check of their own."], "check_of_the_search": "120 of these molecules, of up to 25 atoms, were drawn at random and calculated again from other starts, with twice the search. Of 63 main-group ones, 59 kept their ionisation energies and adiabatic affinity within 0.05 eV (about 0.5% of an ionisation energy), and in 1 a value changed by over 0.2 eV or only one search found the ion. Of 57 with a transition metal, 54 kept their ionisation energies and adiabatic affinity within 0.05 eV (about 0.5% of an ionisation energy), and in none a value changed by over 0.2 eV or only one search found the ion.", "check_in_a_second_code": "Psi4 1.11 repeated ωB97M-V's single points for 56 small molecules drawn at random, from its own first guess and with no search for the electronic state. Of 99 adiabatic ionisation energies and affinities, 88 agree within 0.02 eV (about 0.2% of an ionisation energy, or 1% of an affinity), and 9 differ by over 0.1 eV. In 8 of those Psi4's total energies are the higher, as they would be if it stopped in a higher state. The median difference is 0.3 meV. ", "doubts": ["Some of these results are doubtful; see the notes after them."], "ionisation": {"vertical_ionisation_energy": {"eV": {"ωB97M-V": 5.64, "PBE0-D3(BJ)": 5.7, "r²SCAN-D4": 5.79, "B2GP-PLYP-D3(BJ)": 5.62, "CCSD(T)": 5.75}, "agreement": "They agree on its sign, and span 0.17 eV (3% of ωB97M-V's).", "of_which_eV": {"spin–orbit": 0.0}}, "adiabatic_ionisation_energy": {"eV": {"ωB97M-V": 5.29, "PBE0-D3(BJ)": 5.32, "r²SCAN-D4": 5.4, "B2GP-PLYP-D3(BJ)": 5.22, "CCSD(T)": 5.36}, "agreement": "They agree on its sign, and span 0.18 eV (3% of ωB97M-V's).", "of_which_eV": {"zero-point": 0.04, "spin–orbit": 0.0}}, "the_ion's_relaxation_from_the_neutral's_structure_in_ωB97M-V_eV": -0.39, "the_orbital_that_is_emptied_in_ωB97M-V": {"percent_on": {"Mo 5s": 59, "Mo 4d": 21, "N 2p": 8, "beyond the free atoms' filled and partly filled shells": 7}, "rms_radius_Å": 2.0, "without_that_electron_it_is_a": "quintet"}}, "attachment": {"vertical_electron_affinity": {"eV": {"ωB97M-V": 0.24, "PBE0-D3(BJ)": 0.13, "r²SCAN-D4": 0.13, "B2GP-PLYP-D3(BJ)": 0.12, "CCSD(T)": 0.28}, "agreement": "They agree on its sign, and span 0.16 eV (67% of ωB97M-V's).", "of_which_eV": {"spin–orbit": 0.02}}, "adiabatic_electron_affinity": {"the_ion_is": "rearranged", "eV": {"ωB97M-V": 0.5, "PBE0-D3(BJ)": 0.24, "r²SCAN-D4": 0.22, "B2GP-PLYP-D3(BJ)": 0.31, "CCSD(T)": 0.48}, "agreement": "They agree on its sign, and span 0.28 eV (56% of ωB97M-V's).", "of_which_eV": {"zero-point": 0.05, "spin–orbit": 0.01}}, "anion's_vertical_detachment_energy": {"the_ion_is": "rearranged", "eV": {"ωB97M-V": 0.89, "PBE0-D3(BJ)": 0.62, "r²SCAN-D4": 0.6, "B2GP-PLYP-D3(BJ)": 0.76, "CCSD(T)": 0.95}, "agreement": "They agree on its sign, and span 0.35 eV (39% of ωB97M-V's).", "of_which_eV": {"spin–orbit": 0.01}}, "the_ion's_relaxation_from_the_neutral's_structure_in_ωB97M-V_eV": -0.21, "the_extra_electron's_orbital_in_the_relaxed_anion_in_ωB97M-V": {"percent_on": {"Mo 5s": 86, "beyond the free atoms' filled and partly filled shells": 9}, "rms_radius_Å": 2.7, "without_that_electron_it_is_a": "sextet"}, "notes": ["Mo(dmae)⁻ has 1 stretched or broken Mo–N bond (4.62 Å).", "A spectrum is unlikely to show the adiabatic value, since that form is so unlike the neutral, and a barrier may lie between them.", "In the search's def2-SVP, the lowest form with the neutral's bonds is a quintet 0.1 eV higher, which may not be a minimum."]}, "breaking": {"a_threshold_is": "The least energy that an electron has to bring, for two parts at rest in their lowest forms. An ion can appear later than that, since no barrier or rate of breaking is calculated, and attachment happens only at the molecule's resonances, which aren't calculated either. A negative threshold means that the step gives out energy. To break a bond into neutrals or an ion pair, an electron usually has to excite the molecule first, which can take several eV more than the energy given. Only the breaks that are listed were calculated, and another, such as one within a ligand or the loss of H2 or HX, may need less.", "breaks": [{"parts": [{"species": "Mo", "name": "molybdenum atom", "spins": {"Mo": "septet", "Mo⁺": "sextet", "Mo⁻": "sextet"}, "in_ωB97M-V_eV": {"adiabatic ionisation energy": 6.91, "adiabatic electron affinity": 0.62}}, {"species": "dmae", "name": "2-dimethylaminoethoxyl radical", "spins": {"dmae": "doublet", "dmae⁺": "singlet", "dmae⁻": "singlet"}, "in_ωB97M-V_eV": {"adiabatic ionisation energy, to dmae⁺ (rearranged)": 4.69, "adiabatic electron affinity": 1.74}, "notes": ["dmae⁺ has 1 stretched or broken C–H bond (2.31 Å) and 1 new N–H contact at a bonding distance (1.03 Å).", "In the search's def2-SVP, the lowest form with the neutral's bonds is a triplet 3.1 eV higher, which may not be a minimum."]}], "thresholds": [{"bond dissociation energy at 0 K": "Mo(dmae) → Mo + dmae", "eV": {"ωB97M-V": 3.29, "PBE0-D3(BJ)": 3.07, "r²SCAN-D4": 2.99, "B2GP-PLYP-D3(BJ)": 3.54, "CCSD(T)": 3.45}, "agreement": "They agree on its sign, and span 0.55 eV (17% of ωB97M-V's).", "of_which_eV": {"zero-point": -0.11, "spin–orbit": 0.01}}, {"dissociative ionisation": "e⁻ + Mo(dmae) → Mo⁺ + dmae + 2 e⁻", "eV": {"ωB97M-V": 10.21, "PBE0-D3(BJ)": 10.26, "r²SCAN-D4": 10.47, "B2GP-PLYP-D3(BJ)": 10.51, "CCSD(T)": 10.53}, "agreement": "They agree on its sign, and span 0.32 eV (3% of ωB97M-V's).", "of_which_eV": {"zero-point": -0.11, "spin–orbit": 0.01}, "dissociation_energy_of_Mo(dmae)⁺_into_these_in_ωB97M-V_eV": 4.92}, {"dissociative ionisation": "e⁻ + Mo(dmae) → Mo + dmae⁺ (rearranged) + 2 e⁻", "eV": {"ωB97M-V": 7.98, "PBE0-D3(BJ)": 7.97, "r²SCAN-D4": 8.06, "B2GP-PLYP-D3(BJ)": 8.1, "CCSD(T)": 8.05}, "agreement": "They agree on its sign, and span 0.13 eV (2% of ωB97M-V's).", "of_which_eV": {"zero-point": 0.03, "spin–orbit": 0.01}, "dissociation_energy_of_Mo(dmae)⁺_into_these_in_ωB97M-V_eV": 2.69}, {"dissociative attachment": "e⁻ + Mo(dmae) → Mo⁻ + dmae", "eV": {"ωB97M-V": 2.68, "PBE0-D3(BJ)": 2.72, "r²SCAN-D4": 2.67, "B2GP-PLYP-D3(BJ)": 2.97, "CCSD(T)": 2.75}, "agreement": "They agree on its sign, and span 0.30 eV (11% of ωB97M-V's).", "of_which_eV": {"zero-point": -0.11, "spin–orbit": 0.01}, "dissociation_energy_of_Mo(dmae)⁻_into_these_in_ωB97M-V_eV": 3.18}, {"dissociative attachment": "e⁻ + Mo(dmae) → Mo + dmae⁻", "eV": {"ωB97M-V": 1.56, "PBE0-D3(BJ)": 1.51, "r²SCAN-D4": 1.49, "B2GP-PLYP-D3(BJ)": 1.72, "CCSD(T)": 1.61}, "agreement": "They agree on its sign, and span 0.23 eV (15% of ωB97M-V's).", "of_which_eV": {"zero-point": -0.16, "spin–orbit": 0.01}, "dissociation_energy_of_Mo(dmae)⁻_into_these_in_ωB97M-V_eV": 2.06}, {"ion pair": "e⁻ + Mo(dmae) → Mo⁻ + dmae⁺ (rearranged) + e⁻", "eV": {"ωB97M-V": 7.36, "PBE0-D3(BJ)": 7.62, "r²SCAN-D4": 7.73, "B2GP-PLYP-D3(BJ)": 7.53, "CCSD(T)": 7.35}, "agreement": "They agree on its sign, and span 0.38 eV (5% of ωB97M-V's).", "of_which_eV": {"zero-point": 0.03, "spin–orbit": 0.01}}]}], "notes": ["In ωB97M-V the lowest dissociative ionisation here is e⁻ + Mo(dmae) → Mo + dmae⁺ (rearranged) + 2 e⁻, at 7.98 eV. It's the lowest in the other methods too.", "Of the thresholds given, the lowest whose ion keeps its own bonds is e⁻ + Mo(dmae) → Mo⁺ + dmae + 2 e⁻, at 10.21 eV.", "In ωB97M-V the lowest dissociative attachment here is e⁻ + Mo(dmae) → Mo + dmae⁻, at 1.56 eV. It's the lowest in the other methods too."]}, "structures": [{"species": "Mo(dmae)", "spin": "sextet", "⟨S²⟩_in_ωB97M-V": 8.76, "spins_relaxed": ["doublet", "quartet", "sextet"], "electronic_energies_of_other_low_spins_over_this_one_eV": {"quartet": {"ωB97M-V": 0.37, "PBE0-D3(BJ)": 0.68, "r²SCAN-D4": 0.78, "B2GP-PLYP-D3(BJ)": 0.49, "note": "This is a mixture of spins (⟨S²⟩ is 4.42 in ωB97M-V), so the pure quartet's gap may differ much."}}, "starts_relaxed": {"by the learned potential": 58, "by DFT": 3}, "in_ωB97X-D3(BJ)": {"parts": [{"part": "Mo", "count": 1, "Hirshfeld_charge_e": 0.13, "Hirshfeld_spin": 4.69}, {"part": "dmae", "count": 1, "distances_Å": {"Mo–O": 1.942, "Mo–N": 2.493}, "Hirshfeld_charge_e": -0.13, "Hirshfeld_spin": 0.31}], "angles_degrees": {"N–Mo–O": [77]}, "zero_point_energy_eV": 3.952, "atoms_Å": "Mo 0.000 0.000 0.000; O -1.234 -0.880 1.214; C -2.516 -0.386 1.480; C -3.068 0.365 0.273; N -2.085 1.350 -0.213; C -1.965 2.495 0.693; C -2.406 1.802 -1.565; H -2.510 0.272 2.372; H -3.201 -1.221 1.716; H -3.234 -0.356 -0.543; H -4.038 0.850 0.504; H -2.921 3.049 0.776; H -1.664 2.159 1.694; H -1.192 3.180 0.315; H -1.620 2.485 -1.921; H -3.378 2.331 -1.603; H -2.447 0.938 -2.245"}}, {"species": "Mo(dmae)⁺", "spin": "quintet", "⟨S²⟩_in_ωB97M-V": 6.01, "spins_relaxed": ["singlet", "triplet", "quintet", "septet"], "starts_relaxed": {"by the learned potential": 46, "by DFT": 6}, "in_ωB97X-D3(BJ)": {"parts": [{"part": "Mo", "count": 1, "Hirshfeld_charge_e": 0.74, "Hirshfeld_spin": 3.69}, {"part": "dmae", "count": 1, "distances_Å": {"Mo–O": 1.892, "Mo–N": 2.158}, "Hirshfeld_charge_e": 0.26, "Hirshfeld_spin": 0.31}], "angles_degrees": {"N–Mo–O": [83]}, "zero_point_energy_eV": 3.992, "atoms_Å": "Mo 0.000 0.000 0.000; O -0.977 -0.953 1.311; C -2.312 -0.545 1.574; C -2.846 0.187 0.349; N -1.813 1.161 -0.142; C -1.710 2.330 0.769; C -2.148 1.621 -1.510; H -2.338 0.092 2.475; H -2.934 -1.430 1.778; H -3.016 -0.533 -0.465; H -3.794 0.716 0.548; H -2.676 2.858 0.818; H -1.431 2.001 1.779; H -0.945 3.023 0.392; H -1.374 2.317 -1.864; H -3.119 2.143 -1.511; H -2.206 0.759 -2.189"}}, {"species": "Mo(dmae)⁻", "spin": "quintet", "⟨S²⟩_in_ωB97M-V": 6.2, "spins_relaxed": ["singlet", "triplet", "quintet", "septet"], "electronic_energies_of_other_low_spins_over_this_one_eV": {"septet": {"ωB97M-V": 0.25, "PBE0-D3(BJ)": -0.04, "r²SCAN-D4": -0.11, "B2GP-PLYP-D3(BJ)": 0.12}}, "starts_relaxed": {"by the learned potential": 36, "by DFT": 7}, "in_ωB97X-D3(BJ)": {"parts": [{"part": "Mo", "count": 1, "Hirshfeld_charge_e": -0.51, "Hirshfeld_spin": 3.86}, {"part": "dmae", "count": 1, "distances_Å": {"Mo–O": 1.979, "Mo–N": 4.617}, "Hirshfeld_charge_e": -0.49, "Hirshfeld_spin": 0.14}], "angles_degrees": {"N–Mo–O": [28]}, "zero_point_energy_eV": 3.903, "atoms_Å": "Mo 0.000 0.000 0.000; O -1.621 0.784 0.819; C -2.859 0.156 0.924; C -4.014 1.165 0.886; N -4.153 1.993 -0.312; C -4.165 1.223 -1.542; C -3.210 3.102 -0.393; H -2.955 -0.407 1.881; H -3.014 -0.599 0.123; H -4.961 0.603 1.020; H -3.916 1.846 1.747; H -4.471 1.873 -2.380; H -4.900 0.403 -1.464; H -3.179 0.782 -1.797; H -2.171 2.779 -0.586; H -3.532 3.788 -1.197; H -3.218 3.661 0.556"}}], "notes_on_the_results": {"doubts": ["The methods disagree on the spin of Mo(dmae)⁻: the septet is lower in PBE0-D3(BJ) and r²SCAN-D4, by up to 0.11 eV. The relaxed Mo(dmae)⁻ is taken as the quintet in every method.", "In the reference determinant of CCSD(T), Mo(dmae)⁻ at the neutral's structure is a mixture of spins (⟨S²⟩ is 6.50, against 6.00 for a pure quintet), which makes CCSD(T) and B2GP-PLYP-D3(BJ) less sure."]}, "run_times": ["search over shapes, conformers and spins, with the learned potential OrbMol-v2 (17 atoms): 59 s on 4 vCPUs (AMD EPYC).", "ωB97X-D3(BJ) relaxations of a neutral species, with its vibrations, and its single points in four functionals and with spin–orbit coupling, and its ions at that structure, its Hartree–Fock orbitals and its dipole in small fields, in PySCF, 2 runs (16 to 17 atoms): 694 to 1,740 s each on 8 vCPUs (AMD EPYC).", "CCSD(T) in a quadruple-zeta basis, in PySCF, 6 runs (17 atoms): 6,746 to 9,655 s each on 32 vCPUs (AMD EPYC, Intel Xeon).", "search over the ions' shapes, conformers and spins, with the learned potential OrbMol-v2, 2 runs (16 to 17 atoms): 98 to 144 s each on 4 vCPUs (AMD EPYC).", "ωB97X-D3(BJ) relaxations of a cation, with its vibrations, and its single points in four functionals and with spin–orbit coupling, in PySCF, 2 runs (16 to 17 atoms): 469 to 1,336 s each on 8 vCPUs (AMD EPYC, Intel Xeon).", "ωB97X-D3(BJ) relaxations of an anion, with its vibrations, and its single points in four functionals and with spin–orbit coupling, in PySCF, 2 runs (16 to 17 atoms): 386 to 1,756 s each on 8 vCPUs (AMD EPYC).", "ωB97X-D3(BJ) relaxations of a neutral species, with its vibrations, and its single points in four functionals and with spin–orbit coupling, and its ions at that structure, its Hartree–Fock orbitals and its dipole in small fields, in PySCF (1 atoms): 51 s on 4 vCPUs (AMD EPYC).", "CCSD(T) in a quadruple-zeta basis, in PySCF, 3 runs (1 atoms): 22 to 31 s each on 4 vCPUs (AMD EPYC).", "ωB97X-D3(BJ) relaxations of a cation, with its vibrations, and its single points in four functionals and with spin–orbit coupling, in PySCF (1 atoms): 43 s on 4 vCPUs (AMD EPYC).", "ωB97X-D3(BJ) relaxations of an anion, with its vibrations, and its single points in four functionals and with spin–orbit coupling, in PySCF (1 atoms): 40 s on 4 vCPUs (AMD EPYC).", "CCSD(T) in a quadruple-zeta basis, in PySCF, 6 runs (16 atoms): 295 to 1,180 s each on 16 vCPUs (AMD EPYC, Intel Xeon).", "ωB97X-D3(BJ) relaxations of a cation, with a single point in ωB97M-V, in PySCF (16 atoms): 28 s on 4 vCPUs (AMD EPYC)."]}